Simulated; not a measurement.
{"formula": "La3SnSb2", "space_group": "Immm", "property": "Bader charges", "method": {"name": "r²SCAN+rVV10, with Bader's analysis of the density", "program": "our DFT code", "known_error": "In our tests on over 100 crystals, our DFT code's and VASP's mean charges of an element differed by 0.01 e in the median, and by about 0.3 e at most, in perchlorates, where our DFT code's match a calculation with all the electrons."}, "notes": ["A Bader charge is not an oxidation state: in a salt it's usually smaller, and in an alloy it also counts how the atoms share the space.", "Our own script averages the atoms' charges, and gives any maximum of the density on a bond between two like atoms of a non-metal or metalloid to those atoms.", "Electrons between the atoms, as in an electride, count as an atom's unless the density has a maximum there.", "The values leave out spin–orbit coupling."], "structure": {"cell": {"a": 4.547, "b": 6.526, "c": 14.104}, "sites": [["La", "2a", 0, 0, 0], ["La", "4i", 0, 0, 0.3292], ["Sn", "2d", 0.5, 0, 0.5], ["Sb", "4j", 0.5, 0, 0.166]], "relaxed_in": "r²SCAN+rVV10", "starting_structure": "a calculated one from the Alexandria database"}, "values": {"mean_charges_e": {"La": 1.52, "Sn": -1.44, "Sb": -1.57}, "mean_basin_volumes_Å3": {"La": 25.1, "Sn": 45.0, "Sb": 44.5}}, "ground_state": {"method": "r²SCAN+rVV10", "program": "our DFT code", "energy_above_hull_meV_per_atom": 95, "magnetic_order": "none"}, "run_times": {"this_property": ["Our DFT code, r²SCAN+rVV10 single point with Bader charges (6 atoms, 480 k-points): 31 s on 4 vCPUs (Intel Xeon)."]}}